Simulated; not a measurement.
{"formula": "MnRhPd14", "space_group": "Amm2", "property": "Bader charges", "method": {"name": "r²SCAN, with Bader's analysis of the density", "program": "our DFT code", "known_error": "In our tests on over 100 crystals, our DFT code's and VASP's mean charges of an element differed by 0.01 e in the median, and by about 0.3 e at most, in perchlorates, where our DFT code's match a calculation with all the electrons."}, "notes": ["Sites are numbered by element in the order of the structure's list, and are given only where an element's atoms differ by 0.05 e or more.", "A Bader charge is not an oxidation state: in a salt it's usually smaller, and in an alloy it also counts how the atoms share the space.", "Our own script averages the atoms' charges, and gives any maximum of the density on a bond between two like atoms of a non-metal or metalloid to those atoms.", "Electrons between the atoms, as in an electride, count as an atom's unless the density has a maximum there.", "The remaining notes are on the crystal's structure and ground state.", "A non-collinear magnetic order, of which none was calculated, may be lower.", "r²SCAN can give a metal moments that are too large, or that the real one lacks, and can choose the wrong order."], "caution": "The crystal's structure or ground state is in some doubt; see the notes after the results.", "values": {"mean_charges_e": {"Mn": 0.97, "Rh": -0.03, "Pd": -0.07}, "charges_of_unlike_sites_e": {"Pd1": -0.04, "Pd2": -0.02, "Pd3": -0.02, "Pd4": -0.08, "Pd5": -0.16, "Pd6": -0.01, "Pd7": -0.09}, "mean_basin_volumes_Å3": {"Mn": 10.6, "Rh": 15.4, "Pd": 15.2}}, "structure": {"cell": {"a": 9.054, "b": 5.514, "c": 9.563}, "sites": [["Mn", "2a", 0, 0, 0], ["Rh", "2a", 0, 0, 0.4993], ["Pd", "2b", 0.5, 0, 0.1671], ["Pd", "2b", 0.5, 0, 0.6668], ["Pd", "4c", 0.2477, 0, 0.3347], ["Pd", "4c", 0.2486, 0, 0.8347], ["Pd", "4d", 0, 0.2497, 0.2515], ["Pd", "4e", 0.5, 0.2497, 0.9172], ["Pd", "8f", 0.2453, 0.25, 0.0828]], "relaxed_in": "r²SCAN", "starting_structure": "a calculated one from the Alexandria database"}, "ground_state": {"method": "r²SCAN", "program": "our DFT code", "energy_above_hull_meV_per_atom": 32, "magnetic_order": "ferromagnetic"}, "notes_on_the_results": {"notes": ["The remaining notes are on the crystal's structure and ground state.", "The ground state leaves out spin–orbit coupling, which is strong on Rh, and can change or remove the moments, and with them the order and any gap."]}, "run_times": {"this_property": ["Our DFT code, r²SCAN single point with Bader charges (16 atoms, 1,008 k-points, spin-polarised): 3.9 min on 16 vCPUs (AMD EPYC)."]}}